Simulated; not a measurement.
{"formula": "CsLiLaCl5", "space_group": "C2/c", "property": "orbital make-up of the electronic states", "method": {"name": "r²SCAN+rVV10, with Löwdin's projections of the states", "program": "our DFT code", "known_error": "In our tests on 61 crystals, our DFT code and VASP agreed within 0.05 eV on a centre and 1 point on a share nine times in ten, but another choice of orbitals often changes a share by 10 to 60% of itself, and typically moves a centre by 0.1 eV, or by 0.3 for an early metal's d and 0.7 for a metal's p."}, "notes": ["Our DFT code projects the states on free atoms' orbitals, made orthogonal by Löwdin's method, and our own script averages over energy, so counts and shares are approximate.", "A shell's centre is the mean energy of the middle 80% of its filled states, over all its element's atoms, and its marks are the means around their 10% and 90% points. Its count includes its share of the bonds, so a formally empty shell has one too.", "Energies are from the valence-band top, and states are counted down to −12 eV, or −17 for Cs 5p, La 5d and Cl 3p. A shell may have gaps between its marks, so its centre is a mean and needn't be a level. Weight in a distant band can pull a mark far out, and the centre too.", "The shares of the highest filled and the lowest empty state are means over any states that are degenerate with them. Those within 0.3 eV can differ, since a flatter band nearby can outweigh that state.", "The rest of the states lies in shells that aren't named, such as most elements' outer s, or in no orbital, as between the atoms. Most metals' empty p shells aren't projected on, so their neighbours' counts and shares take in part of that weight.", "The empty d shell of Cs isn't projected on, so the other atoms' shares take in part of that weight.", "The d shell of La is wide enough to take in part of the neighbours' states, so its weight in the filled states can be too high.", "The f shell of La is empty in the free atom, so its count is mixed in from other states, and its weight in the filled states depends much on the projection.", "r²SCAN puts the empty f levels of La too low, so their share of the lowest empty states can be too high.", "These states are calculated without spin–orbit coupling, which would split Cs 5p.", "The remaining notes are on the crystal's structure and ground state.", "The gap of a halide in r²SCAN+rVV10 is typically 25 to 35% too narrow, by our tests."], "values": {"filled_shells": {"Cs 5p": {"electrons_per_atom": 6.0, "centre_eV": -5.46, "lower_mark_eV": -5.5, "upper_mark_eV": -5.2}, "La 5d": {"electrons_per_atom": 1.5, "centre_eV": null, "lower_mark_eV": null, "upper_mark_eV": -0.6}, "La 4f": {"electrons_per_atom": 0.2, "centre_eV": -0.62, "lower_mark_eV": -1.4, "upper_mark_eV": -0.1}, "Cl 3p": {"electrons_per_atom": 5.6, "centre_eV": -0.8, "lower_mark_eV": -1.8, "upper_mark_eV": -0.2}}, "shares_within_0.3_eV_of_the_valence_band_top_percent": {"Cl 3p": 97, "La 4f": 1, "La 5d": 1, "the rest": 2}, "shares_within_0.3_eV_of_the_conduction_band_bottom_percent": {"La 4f": 96, "La 5d": 2, "Cl 3p": 1, "the rest": 1}, "shares_of_the_highest_filled_state_percent": {"Cl 3p": 98, "La 5d": 1, "the rest": 1}, "shares_of_the_lowest_empty_state_percent": {"La 4f": 98, "the rest": 2}}, "structure": {"cell": {"a": 8.963, "b": 12.444, "c": 10.189, "beta": 110.49}, "sites": [["Cs", "4e", 0, 0.3546, 0.25], ["Li", "4e", 0, 0.6887, 0.25], ["La", "4a", 0, 0, 0], ["Cl", "4e", 0, 0.0869, 0.25], ["Cl", "8f", 0.105, 0.2024, 0.6113], ["Cl", "8f", 0.1887, 0.4233, 0.929]], "relaxed_in": "r²SCAN+rVV10", "starting_structure": "a calculated one from the Alexandria database"}, "ground_state": {"method": "r²SCAN+rVV10", "program": "our DFT code", "energy_above_hull_meV_per_atom": 89, "magnetic_order": "none"}, "notes_on_the_results": {"notes": ["Part of La 5d lies far down, among the s bands, which pull its lower mark down to −13.0 eV, and can pull its centre too, which comes out at −3.03 eV, so neither is given as a value.", "The highest energy at which Cs 5p holds most of the states is −5.37 eV, and the next band begins 2.75 eV above that."]}, "run_times": {"this_property": ["Our DFT code, r²SCAN+rVV10 single point with density of states (16 atoms, 48 k-points, 384-point k-mesh for the density of states): 97 s on 16 vCPUs (Intel Xeon)."]}}